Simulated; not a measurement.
{"formula": "InTiF6", "space_group": "P-1", "property": "magnetic ground state among collinear orders", "method": {"name": "r²SCAN+U (U = 1.4 eV on Ti)", "program": "dft", "known_error": "On oxides and halides with a U in our tests, it told rightly whether a magnet has a net moment or is an antiferromagnet in 158 of 184, missed measured ordered moments by 0.3 μB on average, and gave an order to 10 of 11 that really have none. Its competing phases and elements may have used any of our builds. Put on one zero, their energies agreed within 0.13 meV per atom in nine of ten, but about one magnetic run in fifty ended in another state."}, "notes": ["The moments are spins alone, and a site's is that within a sphere whose radius is about 0.4 of its atom's shortest bond.", "In our tests on five chlorides and bromides, the gap in r²SCAN with a U was up to 1.5 eV too narrow. We have tested no fluoride, whose gap may be several eV too narrow.", "A U can give moments to a compound with one d electron that really has none, as it does the metal SrVO₃, and VO₂, whose ions really pair.", "With a U, an order of the d orbitals can distort a crystal far more than it really does."], "caution": "Some of these results are doubtful; see the notes after them.", "values": {"magnetic_order": "ferromagnetic", "kind_of_order_is_decided_in_this_method": false, "net_moment_μB_per_formula_unit": 1.0, "magnetisation_T": 0.1, "site_moments_μB": {"Ti": 0.72}, "list_of_orders": [{"order": "spins opposed in none of the Ti–Ti pairs at 5.19 Å, all at 5.23 Å and none at 5.61 Å", "energy_meV_per_magnetic_atom": -0.1}, {"order": "spins opposed in all of the Ti–Ti pairs at 5.19 Å, all at 5.23 Å and none at 5.61 Å", "energy_meV_per_magnetic_atom": -0.1}, {"order": "spins opposed in none of the Ti–Ti pairs at 5.19 Å, all at 5.23 Å and all at 5.61 Å", "energy_meV_per_magnetic_atom": -0.1}, {"order": "spins opposed in all of the Ti–Ti pairs at 5.19 Å, all at 5.23 Å and all at 5.61 Å", "energy_meV_per_magnetic_atom": 0.0}, {"order": "parallel spins", "energy_meV_per_magnetic_atom": 0}]}, "structure": {"cell": {"a": 5.186, "b": 5.232, "c": 5.61, "alpha": 63.3, "beta": 62.69, "gamma": 60.95}, "sites": [["In", "1a", 0, 0, 0], ["Ti", "1h", 0.5, 0.5, 0.5], ["F", "2i", 0.1274, 0.7396, 0.7493], ["F", "2i", 0.2637, 0.6277, 0.2514], ["F", "2i", 0.3813, 0.1345, 0.7393]], "relaxed_in": "r²SCAN+U (U = 1.4 eV on Ti)", "starting_structure": "a calculated one from the Alexandria database"}, "ground_state": {"method": "r²SCAN+U", "program": "dft", "energy_above_hull_meV_per_atom": 4}, "notes_on_the_results": {"notes": ["By their coarse meshes of k-points, the list's energies can be several meV off.", "The lowest orders that were compared lie within 1 meV per magnetic atom of each other, so in this method the crystal would order only below about 10 K, if at all, unless other pairs of spins couple more strongly.", "The crystal's relaxation began in space group R-3 with 8 atoms in the primitive cell, and didn't keep that symmetry.", "The magnetic order is undecided, since the lowest states are too close to rank with confidence. One of them has opposed spins and no net moment, and the values are for another.", "No state is clearly lower than this one, of those found from nine collinear starts. The list's distances and energies, per Ti, are from rougher runs with fewer k-points, on the structure relaxed from parallel spins. With the full k-points, and relaxed only where that promised a gain, the best other state lies 0.1 meV per Ti lower. That is so slight that parallel spins are shown by convention. The gap depends on the order: in r²SCAN+U and on the same k-points, another state, with opposed spins and no net moment, has a gap that is 0.14 eV wider. The list leaves out further states, from 0.0 up.", "The electrons with a U may settle in several states, and this is the lowest that a search found in this cell. The orbitals with a U have less symmetry than the starting structure, and the atoms were free to follow. A run that starts from free atoms' orbitals, with high parallel spins, ends instead in a metal. That lies 54 meV per atom above the lowest state that a search of the orbitals finds, with both on a starting guess that a learned potential had relaxed and DFT hadn't."]}}